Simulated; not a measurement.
{"formula": "BrCl", "space_group": "Cmcm", "property": "infrared spectrum", "method": {"name": "r²SCAN+rVV10, from the harmonic vibrations at Γ and the Born charges, with the response to a field in r²SCAN", "program": "dft", "known_error": "In our tests of r²SCAN on 200 measured infrared and Raman lines of 41 crystals, half of the frequencies were within 1.6% and nine in ten within 7%, soft ones worst, but no intensity was compared with a measurement."}, "notes": ["Only a few kinds of bond are examined in naming a mode's motion, so it may also stretch others.", "The lines are at their harmonic, transverse frequencies. Stability away from Γ wasn't calculated. Intensities are areas, averaged over directions and for a mole of the formula as it's written. A relative one has the largest as 100, and is null where symmetry forbids the line. Brackets give the direction of the field that is absorbed. Only the main shares of the kinetic energy are given.", "The remaining notes are on the crystal's structure and ground state.", "The gap of a halide in r²SCAN+rVV10 is typically 25 to 35% too narrow, by our tests."], "caution": "Some of these results are doubtful; see the notes after them.", "values": {"infrared_active_lines": 5, "strongest_line_cm-1": 29, "its_intensity_km_per_mol": 424, "total_intensity_km_per_mol": 707, "highest_polar_longitudinal_frequency_cm-1": 281, "lines": [{"frequency_cm-1": 29, "symmetry": "B1u (∥ c)", "relative_intensity": 100, "raman_active": false, "kinetic_energy": "Br 87%", "motion": "stretches Br–Cl"}, {"frequency_cm-1": 58, "symmetry": "B1g", "relative_intensity": null, "raman_active": true, "kinetic_energy": "Cl 100%"}, {"frequency_cm-1": 94, "symmetry": "Au", "relative_intensity": null, "raman_active": false, "kinetic_energy": "Br 100%"}, {"frequency_cm-1": 139, "symmetry": "B1u (∥ c)", "relative_intensity": 60, "raman_active": false, "kinetic_energy": "Cl 56%, Br 44%", "motion": "stretches Br–Cl"}, {"frequency_cm-1": 150, "symmetry": "B3u (∥ a)", "relative_intensity": 0, "raman_active": false, "kinetic_energy": "Cl 69%, Br 31%"}, {"frequency_cm-1": 166, "symmetry": "B2u (∥ b)", "relative_intensity": 2, "raman_active": false, "kinetic_energy": "Br 96%"}, {"frequency_cm-1": 227, "symmetry": "Ag", "relative_intensity": null, "raman_active": true, "kinetic_energy": "Cl 100%"}, {"frequency_cm-1": 273, "symmetry": "B2u (∥ b)", "relative_intensity": 4, "raman_active": false, "kinetic_energy": "Cl 65%, Br 35%", "motion": "stretches Br–Cl"}, {"frequency_cm-1": 278, "symmetry": "B3g", "relative_intensity": null, "raman_active": true, "kinetic_energy": "Cl 100%", "motion": "stretches Br–Cl"}]}, "structure": {"cell": {"a": 6.391, "b": 4.568, "c": 7.703}, "sites": [["Br", "4a", 0, 0, 0], ["Cl", "4c", 0, 0.3131, 0.25]], "relaxed_in": "r²SCAN+rVV10", "starting_structure": "a calculated one from the Materials Project"}, "ground_state": {"method": "r²SCAN+rVV10", "program": "dft", "energy_above_hull_meV_per_atom": 0, "magnetic_order": "none"}, "notes_on_the_results": {"notes": ["By symmetry, the optical modes are Ag + B1g + B3g, seen in Raman spectra alone; 2B1u + 2B2u + B3u, seen in infrared spectra alone; and Au, seen in neither.", "The Born charges, as means over directions and each element's atoms, are 1.40 for Br and −1.40 for Cl. A line's dipole needn't follow from the mean Born charges, since their principal values run from −0.66 to 4.88 for Br and from −3.69 to 0.02 for Cl.", "The polar mode at 29 cm⁻¹ is so soft that a small error in the forces would move it far.", "The remaining notes are on the crystal's structure and ground state.", "The crystal's relaxation began in space group Cmc2_1 with 4 atoms in the primitive cell, and ended within 0.03 Å of the higher symmetry of space group Cmcm."]}, "run_times": {"this_property": ["r²SCAN+rVV10 finite-difference Γ-point phonons with their ground state (4 atoms, 144 k-points): 13 s on 16 vCPUs (AMD EPYC).", "r²SCAN DFPT permittivity and Born charges with their ground state (4 atoms, 144 k-points, further k-points of its own for the field's response): 16 s on 4 vCPUs (AMD EPYC).", "Together these used 4.5 vCPU-minutes."]}}